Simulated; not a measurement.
{"formula": "KNa2TlF6", "space_group": "R3", "property": "relaxed structure and formation energy", "method": {"name": "r²SCAN", "program": "our DFT code", "known_error": "On oxides and halides in our tests, it missed measured formation enthalpies by 0.07 eV per atom and volumes by 1% on average. Its competing phases and elements may have used any of our builds. Put on one zero, their energies agreed within 0.13 meV per atom in nine of ten, but about one magnetic run in fifty ended in another state."}, "notes": ["A learned potential took the relaxation's first steps, and DFT finished it. No distortion of lower symmetry was looked for, except any that an order of spins or orbitals brings, so the crystal may be unstable against one.", "The values with spin–orbit coupling rest on a further run, with no atom moved. All the others leave it out. In our tests on six compounds, our DFT code and VASP differed by 0.01 eV per atom on average in the coupling's effect on the formation energy.", "The hull is built from a list of measured and predicted phases of these elements, in the same method. Most of those were relaxed by a learned potential and then loosely by DFT, which in a few left the potential's cell as it was.", "Without spin–orbit coupling, which lowers free atoms of Tl, Pb, Bi and Po, the cohesive energy is too high.", "A label such as Na1 counts that element's sites, in the structure's order.", "The formation energy is relative to bcc K, bcc Na, hcp Tl and F₂ molecules.", "Our list of phases has no other structure of this formula, so none was compared.", "The gap of a halide in r²SCAN is typically 25 to 35% too narrow, by our tests."], "values": {"formation_energy_eV_per_atom": -2.617, "energy_above_hull_meV_per_atom": 24, "cohesive_energy_eV_per_atom": 3.65, "band_gap_eV": 4.16, "gap_is_direct": false, "least_direct_gap_eV": 4.2, "density_g_per_cm3": 4.24, "volume_Å3_per_atom": 15.79, "magnetic_order": "none", "formation_energy_with_spin_orbit_eV_per_atom": -2.605, "band_gap_with_spin_orbit_eV": 4.14, "least_direct_gap_with_spin_orbit_eV": 4.18, "dimensions_of_bonding": 3, "is_polar": true, "nearest_neighbours_Å": {"Tl–F": 2.17, "Na–F": 2.22, "K–F": 2.55}, "neighbours": {"K": "6 F (3 at 2.55 and 3 at 2.73 Å) [KF₆ octahedron, angles 75 to 109°]", "Na1": "6 F (3 at 2.22 and 3 at 2.39 Å) [NaF₆ octahedron, angles 77 to 100°]", "Na2": "6 F (3 at 2.30 and 3 at 2.38 Å) [NaF₆ octahedron, angles 73 to 101°]", "Tl": "6 F (3 at 2.17 and 3 at 2.19 Å) [TlF₆ octahedron, angles 80 to 101°]", "F1": "1 Tl at 2.17 Å, 2 Na at 2.30 and 2.39 Å and 1 K at 2.73 Å", "F2": "1 Tl at 2.19 Å, 2 Na at 2.22 and 2.38 Å and 1 K at 2.55 Å"}, "shortest_distances_of_other_pairs_Å": {"Na–Tl": 3.2, "K–Na": 3.34}, "lowest_mixture_of_other_formulas": [{"formula": "K2NaTlF6", "space_group": "P2_1/c", "share_of_atoms": 0.5, "formation_energy_eV_per_atom": -2.667, "structure_is_from": "Alexandria"}, {"formula": "Na2TlF5", "space_group": "Pnma", "share_of_atoms": 0.4, "formation_energy_eV_per_atom": -2.532, "structure_is_by_analogy": true}, {"formula": "NaF", "space_group": "Fm-3m", "share_of_atoms": 0.1, "formation_energy_eV_per_atom": -2.951, "structure_is_from": "the Materials Project"}], "energy_above_that_mixture_meV_per_atom": 24}, "structure": {"cell": {"a": 5.904, "c": 15.696}, "sites": [["K", "3a", 0, 0, 0], ["Na", "3a", 0, 0, 0.2131], ["Na", "3a", 0, 0, 0.7228], ["Tl", "3a", 0, 0, 0.5187], ["F", "9b", 0.0121, 0.3319, 0.123], ["F", "9b", 0.0894, 0.7214, 0.2792]], "relaxed_in": "r²SCAN", "before_relaxation": {"source": "a calculated one from the Alexandria database", "space_group": "R3", "cell": {"a": 6.004, "c": 16.119}, "sites": [["K", "3a", 0, 0, 0], ["Na", "3a", 0, 0, 0.2122], ["Na", "3a", 0, 0, 0.7213], ["Tl", "3a", 0, 0, 0.5181], ["F", "9b", 0.0168, 0.3365, 0.1205], ["F", "9b", 0.0839, 0.7147, 0.2759]]}}, "notes_on_the_results": {"notes": ["Through its 6 F, Na1 shares edges with 3 Tl, and corners with 6 Na (Na–F–Na 128 to 146°). Through its 6 F, Na2 shares a face with 1 Tl, and corners with 6 Na (Na–F–Na 128 to 146°) and 3 Tl. Through its 6 F, Tl shares a face with 1 Na, edges with 3 Na, and corners with 3 Na. That count leaves out K.", "No moments survive from a start with parallel spins.", "The band gap is indirect, from a point near k = (0, 0, 0.86) to Γ. The least direct gap lies at Γ. Here k is in the reciprocal axes of the conventional cell."]}, "run_times": {"relaxation_and_ground_state": ["The learned potential PET-MAD, first guess at the structure, which DFT may not use (10 atoms): 11 s on 4 vCPUs (AMD EPYC).", "Our DFT code, r²SCAN single point, 3 runs (10 atoms): from 6 s (50 k-points) to 15 s (320 k-points) on 4 vCPUs (Intel Xeon), summing to 32 s.", "Our DFT code, r²SCAN relaxation (10 atoms, 4×4×4 k-mesh, 5 steps): 9 s on 4 vCPUs (Intel Xeon).", "Our DFT code, r²SCAN single point with band energies, 2 runs (10 atoms, 4×4×4 k-mesh): 10 s (bands at 10 k-points) and 23 s (bands at 81 k-points) on 4 vCPUs (Intel Xeon).", "Our DFT code, r²SCAN+SOC single point with band energies (10 atoms, 50 k-points, bands at 10 k-points): 4 s on 16 vCPUs (AMD EPYC).", "Together these used 6.7 vCPU-minutes."]}}